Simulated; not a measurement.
{"series": "Binding of C₂H₃O₂⁻, to give Au(III) with n × acetate, at a net charge of +3 − n", "what_changes": "the number of ligands, n", "about": "These values are gathered from the members' own records, and the series may have further members that aren't given here. A pair of members is compared in the methods that have both. The methods disagree on it if two put it in opposite orders, each by more than any stated margin, and it's otherwise too close to tell if one is within that margin. Signs are counted likewise. A percentage is null where the mean size is within the margin. Agreement between methods doesn't show that they're right.", "quantities": [{"quantity": "log₁₀ K of binding, with 12 outer waters", "methods_and_checks": ["Single points in def2-TZVPD and SMD water, with any CCSD(T) in a local approximation (DLPNO) and near its basis limit, on B3LYP-D4's structures and vibrations of the lowest forms that a learned potential proposed, at 25 °C. Any CCSD(T) has ωB97M-V's outer waters. All methods share their arrangements, which scatter by about 6 kJ/mol a solute, so small differences between members may be chance. Against 553 binding constants that were measured, or follow from measured constants, ωB97M-V's values with 12 outer waters were 2.5 powers of ten off on average (50% of their mean size), with a mean error of +1.8. The other methods' average misses were: PBE0-D3(BJ) 3.3, r²SCAN-D4 2.9, CCSD(T) 2.5 (on 131). Between like-charged cases that differ only in the ion or the ligand, the 2741 changes were off by 67% of their measured mean size, and 92% of the 1754 of a power of ten or more had the right sign. Within one oxidation state, the 2708 changes were off by 67% of their measured mean size, and 92% of the 1736 of a power of ten or more had the right sign. The check of ωB97M-V, whose marks were 2 powers of ten, 50% and 85%, was missed."], "members": [{"member": "n = 1", "note": "[Au(H₂O)₄]³⁺ + C₂H₃O₂⁻ ⇌ [Au(C₂H₃O₂)(H₂O)₃]²⁺ + H₂O.", "ωB97M-V": 4.8, "PBE0-D3(BJ)": 5.3, "r²SCAN-D4": 4.6}, {"member": "n = 2", "note": "[Au(C₂H₃O₂)(H₂O)₃]²⁺ + C₂H₃O₂⁻ ⇌ [Au(C₂H₃O₂)₂(H₂O)₂]⁺ + H₂O.", "ωB97M-V": 6.1, "PBE0-D3(BJ)": 5.5, "r²SCAN-D4": 6.0}], "agreement": {"margin": 0.5, "all methods": {"on_each_member's_sign": {"agree": 2, "disagree": 0}, "on_each_pair's_order": {"agree": 0, "disagree": 0, "too_close_to_tell": 1}}, "PBE0-D3(BJ) against ωB97M-V": {"on_each_member's_sign": {"agree": 2, "disagree": 0}, "on_each_pair's_order": {"agree": 0, "disagree": 0, "too_close_to_tell": 1}, "mean_difference": -0.05, "mean_absolute_difference_as_percent_of_the_mean_size": 10.1, "mean_absolute_difference_in_changes_between_members_as_percent_of_their_mean_size": 84.6}, "r²SCAN-D4 against ωB97M-V": {"on_each_member's_sign": {"agree": 2, "disagree": 0}, "on_each_pair's_order": {"agree": 1, "disagree": 0}, "mean_difference": -0.15, "mean_absolute_difference_as_percent_of_the_mean_size": 2.8, "mean_absolute_difference_in_changes_between_members_as_percent_of_their_mean_size": 7.7}}}, {"quantity": "log₁₀ K of binding, with no outer waters", "methods_and_checks": ["Single points in def2-TZVPD and SMD water, with any CCSD(T) in a local approximation (DLPNO) and near its basis limit, on B3LYP-D4's structures and vibrations of the lowest forms that a learned potential proposed, at 25 °C. Each species' form was chosen by ωB97M-V, allowing for outer waters, and so needn't be its lowest without them, or in another method. Against 553 binding constants that were measured, or follow from measured constants, ωB97M-V's values with no outer waters were 9.3 powers of ten off on average (185% of their mean size), with a mean error of +9.3. The other methods' average misses were: PBE0-D3(BJ) 10.0, r²SCAN-D4 10.1, LC-ωPBE-D3(BJ) 10.4, CCSD(T) 9.1 (on 188). Between like-charged cases that differ only in the ion or the ligand, the 2741 changes were off by 121% of their measured mean size, and 93% of the 1754 of a power of ten or more had the right sign. Within one oxidation state, the 2708 changes were off by 120% of their measured mean size, and 93% of the 1736 of a power of ten or more had the right sign. The check of ωB97M-V, whose marks were 2 powers of ten, 50% and 85%, was missed."], "members": [{"member": "n = 1", "note": "[Au(H₂O)₄]³⁺ + C₂H₃O₂⁻ ⇌ [Au(C₂H₄O₂)(OH)(H₂O)₂]²⁺ + H₂O.", "ωB97M-V": 27.3, "PBE0-D3(BJ)": 29.1, "r²SCAN-D4": 30.2, "LC-ωPBE-D3(BJ)": 27.2, "CCSD(T)": 29.6}, {"member": "n = 2", "note": "[Au(C₂H₄O₂)(OH)(H₂O)₂]²⁺ + C₂H₃O₂⁻ ⇌ [Au(C₂H₃O₂)₂(H₂O)₂]⁺ + H₂O.", "ωB97M-V": 18.7, "PBE0-D3(BJ)": 20.3, "r²SCAN-D4": 21.4, "LC-ωPBE-D3(BJ)": 19.0, "CCSD(T)": 20.1}], "agreement": {"margin": 0.5, "all methods": {"on_each_member's_sign": {"agree": 2, "disagree": 0}, "on_each_pair's_order": {"agree": 1, "disagree": 0}}, "PBE0-D3(BJ) against ωB97M-V": {"on_each_member's_sign": {"agree": 2, "disagree": 0}, "on_each_pair's_order": {"agree": 1, "disagree": 0}, "mean_difference": 1.7, "mean_absolute_difference_as_percent_of_the_mean_size": 7.4, "mean_absolute_difference_in_changes_between_members_as_percent_of_their_mean_size": 2.3}, "r²SCAN-D4 against ωB97M-V": {"on_each_member's_sign": {"agree": 2, "disagree": 0}, "on_each_pair's_order": {"agree": 1, "disagree": 0}, "mean_difference": 2.8, "mean_absolute_difference_as_percent_of_the_mean_size": 12.2, "mean_absolute_difference_in_changes_between_members_as_percent_of_their_mean_size": 2.3}, "LC-ωPBE-D3(BJ) against ωB97M-V": {"on_each_member's_sign": {"agree": 2, "disagree": 0}, "on_each_pair's_order": {"agree": 1, "disagree": 0}, "mean_difference": 0.1, "mean_absolute_difference_as_percent_of_the_mean_size": 0.9, "mean_absolute_difference_in_changes_between_members_as_percent_of_their_mean_size": 4.7}, "CCSD(T) against ωB97M-V": {"on_each_member's_sign": {"agree": 2, "disagree": 0}, "on_each_pair's_order": {"agree": 1, "disagree": 0}, "mean_difference": 1.85, "mean_absolute_difference_as_percent_of_the_mean_size": 8.0, "mean_absolute_difference_in_changes_between_members_as_percent_of_their_mean_size": 10.5}}}, {"quantity": "the product's shortest bond from the centre to that ligand, in Å", "methods_and_checks": ["B3LYP-D4 in C-PCM water, with no outer waters. Each species' form was chosen by ωB97M-V, allowing for outer waters, and so needn't be its lowest without them, or in another method."], "members": [{"member": "n = 1", "note": "In [Au(C₂H₄O₂)(OH)(H₂O)₂]²⁺.", "B3LYP-D4": 1.997}, {"member": "n = 2", "note": "In [Au(C₂H₃O₂)₂(H₂O)₂]⁺.", "B3LYP-D4": 1.996}]}]}